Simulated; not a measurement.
{"formula": "Ba3U2O7", "space_group": "C2", "property": "band gap", "method": {"name": "HSE06, without phonons or spin–orbit coupling", "program": "dft", "known_error": "We have no test on such magnets, and in our tests on four magnetic dioxides of actinides HSE06 missed the measured gap by 0.3 eV on average."}, "notes": ["Spin–orbit coupling, which is left out, splits a partly filled f shell, and may change this gap markedly.", "The remaining notes are on the crystal's structure and ground state.", "The ground state's moments on uranium are the spins alone, without the orbital moments that spin–orbit coupling brings. The real moments on uranium, and their order, may be quite different, or they may vanish.", "An order of f orbitals can distort a crystal far more here than it really does.", "r²SCAN+U can choose the wrong magnetic order, or give one to a crystal that really has none."], "caution": "The crystal's structure or ground state is in some doubt; see the notes after the results.", "structure": {"cell": {"a": 22.712, "b": 4.489, "c": 4.484, "beta": 101.13}, "sites": [["Ba", "2a", 0, 0, 0], ["Ba", "4c", 0.187, 0.9376, 0.1707], ["U", "4c", 0.1005, 0.4501, 0.6002], ["O", "2b", 0, 0.407, 0.5], ["O", "4c", 0.0975, 0.4316, 0.0992], ["O", "4c", 0.0998, 0.9491, 0.6071], ["O", "4c", 0.2002, 0.4727, 0.7297]], "relaxed_in": "r²SCAN+U (U = 1 eV on uranium)", "starting_structure": "a calculated one from the Alexandria database"}, "values": {"band_gap_eV": 1.65, "gap_type": "direct", "valence_top_at": "Γ", "conduction_bottom_at": "Γ", "least_direct_gap_eV": 1.65, "band_gap_with_spin_orbit_eV": null, "sizes_of_the_largest_moments_within_atomic_spheres_μB": {"U": 1.64}}, "ground_state": {"method": "r²SCAN+U", "program": "dft", "energy_above_hull_meV_per_atom": 42, "band_gap_eV": 0.99, "band_gap_with_spin_orbit_eV": 0.79, "magnetic_order": "ferromagnetic", "kind_of_order_is_decided_in_this_method": false}, "notes_on_the_results": {"notes": ["Both edges belong to the majority spin.", "HSE06 with spin–orbit coupling isn't set up here for magnets. The change that the coupling makes in r²SCAN+U would leave a gap of 1.45 eV, but what it does to this partly filled shell there needn't hold in HSE06.", "The remaining notes are on the crystal's structure and ground state.", "The crystal's relaxation began in space group I4/mmm with 12 atoms in the primitive cell, and didn't keep that symmetry.", "The magnetic order is undecided, since the lowest states are too close to rank with confidence."]}, "run_times": {"this_property": ["HSE06 single point with band energies, 2 runs (12 atoms, 35 k-points, bands at 5 k-points, spin-polarised): 5.1 to 12 min each on 16 vCPUs.", "PBEsol+U single point, 2 runs (12 atoms, 20 k-points, spin-polarised): 41 s to 2.6 min each on 4 vCPUs (Intel Xeon).", "PBEsol+U search for the lowest filling of the orbitals (12 atoms, 20 k-points, spin-polarised, light settings): 3.0 min on 4 vCPUs (Intel Xeon).", "Together these used 5.0 vCPU-hours."]}}